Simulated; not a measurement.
{"formula": "FrGdMnSe3", "space_group": "Cmcm", "property": "magnetic ordering temperature, exchange couplings and magnons", "method": {"name": "r²SCAN linear response, with a classical Monte Carlo", "program": "The DFT code and UppASD 6.0.2", "known_error": "On insulators it came within a fifth of the measured ordering temperature for 10 of 16 in our first test, but within a quarter for only 3 of 11 in a second, where it gave 0.5 to 5 times the measured one."}, "notes": ["These values belong to the calculated collinear order, which may well not be the real one, and another order would have others.", "The spins are turned slightly, with all the electrons free to relax, and the energy is mapped on E = −Σ J e·e over pairs of unit vectors, so a positive J favours parallel spins.", "The response is on a k-mesh of 36 points, with 252 empty bands and a smearing of 0.05 eV.", "The model leaves out anisotropy, which can hold a collinear order against a small gain.", "The Curie–Weiss temperature is much rougher than an ordering temperature, and can have the wrong sign where couplings compete.", "A coupling's neighbours are the number of such pairs that an atom of its first site has, on average.", "For Cr, Mn, Fe and Ni, r²SCAN's couplings are about 1.1 to 1.7 times too strong (judging by Alaei et al., arXiv:2504.15764). Classical spins order too low, which partly hides that in the temperature.", "The values leave out spin–orbit coupling.", "The remaining notes are on the crystal's structure and ground state.", "Nearly all the compounds of Fr from which the hull is built are copies of like elements' compounds, so a missing competing phase is likelier than usual.", "Without a U, the gap in r²SCAN+rVV10 of a compound with moments on an open d shell can be several times too narrow.", "r²SCAN+rVV10 can choose the wrong magnetic order, or give one to a crystal that really has none."], "caution": "Some of these results are doubtful; see the notes after them.", "values": {"neel_temperature_K": null, "mean_field_temperature_K": null, "curie_weiss_temperature_K": -149, "model_keeps_the_order": false, "magnon_bandwidth_meV": null, "mean_spins_with_what_they_induce_μB": {"Gd": 6.98, "Mn": 4.87}, "chief_couplings": [{"pair": "Gd–Mn", "distance_Å": 3.55, "neighbours": 4, "spins": "half opposed", "J_meV": -4.5}, {"pair": "Gd–Gd", "distance_Å": 4.21, "neighbours": 2, "spins": "opposed", "J_meV": -0.5}, {"pair": "Gd–Gd", "distance_Å": 5.56, "neighbours": 2, "spins": "opposed", "J_meV": -0.46}, {"pair": "Mn–Mn", "distance_Å": 4.21, "neighbours": 2, "spins": "opposed", "J_meV": -18.0}, {"pair": "Mn–Mn", "distance_Å": 5.71, "neighbours": 2, "spins": "parallel", "J_meV": -3.6}, {"pair": "Mn–Mn", "distance_Å": 7.1, "neighbours": 4, "spins": "opposed", "J_meV": -5.0}, {"pair": "Mn–Mn", "distance_Å": 8.98, "neighbours": 4, "spins": "half opposed", "J_meV": -0.1}]}, "structure": {"cell": {"a": 4.213, "b": 16.066, "c": 11.123}, "sites": [["Fr", "4c", 0, 0.261, 0.25], ["Gd", "4a", 0, 0, 0], ["Mn", "4c", 0, 0.5408, 0.25], ["Se", "4c", 0, 0.9495, 0.25], ["Se", "8f", 0, 0.382, 0.5564]], "relaxed_in": "r²SCAN+rVV10", "starting_structure": "a guess, made by putting other elements into another crystal's structure, with its cell estimated from like compounds, by learned potentials and a fit to DFT's volumes"}, "ground_state": {"method": "r²SCAN+rVV10", "program": "dft", "energy_above_hull_meV_per_atom": 0, "magnetic_order": "antiferromagnetic"}, "notes_on_the_results": {"notes": ["In this calculation it is an insulator.", "All of one atom's couplings add up to: Gd +2.75, Mn +49.8 meV. In such a sum each counts as positive where it favours this order. The model fades them out between 7 and 14 Å, and each sum is of the faded ones, though the chief couplings are given whole. In the model, parallel spins lie 38 meV per spin above this order, with the structure held.", "Cooled in UppASD, the model ends in a spiral or canted state, 0.20 meV per spin below this order. That gain is 1.5% of the cooled state's energy. In that state the Gd–Mn pairs at 3.55 Å that are parallel in this order have a mean cosine of −0.15, and the Gd–Mn pairs at 3.55 Å that are opposed in this order have a mean cosine of −0.16.", "In a classical Monte Carlo (UppASD) the cooled state orders at 68 K, against 189 K in mean field. Since that state isn't the collinear order that was calculated, neither of its temperatures is given as a value. Couplings from small turns may not hold so far from the calculated order, so they suggest only that turning some spins would lower it. In one direction its order has next to no stiffness, since its layers or chains are hardly coupled or since couplings cancel, and a lone layer or chain of such spins never quite orders. So the Monte Carlo's figure is only an estimate: the temperature at which the order spreads across the finite sample that was simulated, or across one of its layers. Whether and where the real crystal orders would depend on its anisotropy and on quantum fluctuations, which are left out.", "With the same couplings, quantum spins that all had one S would have mean-field and Curie–Weiss temperatures (S + 1)/S times as large as these classical ones. But the model's moments differ in size, and if the real spins do too, no such factor holds.", "The remaining notes are on the crystal's structure and ground state.", "In its magnetic order, a distortion shifts atoms by up to 0.01 Å, which is averaged out in the structure that is given."]}, "run_times": {"this_property": ["r²SCAN single point (24 atoms, 24 k-points, spin-polarised, light settings): 60 s on 16 vCPUs (AMD EPYC).", "r²SCAN single point with exchange couplings (24 atoms, 36 k-points, spin-polarised): 28 min on 32 vCPUs (Intel Xeon).", "UppASD, classical Heisenberg Monte Carlo temperature scan with the model's ground state and spin waves (8 spins and 512 couplings per cell, supercells of some thousands of spins): 4.6 min on 16 vCPUs (AMD EPYC).", "Together these used 16 vCPU-hours."]}}